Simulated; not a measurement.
{"formula": "Fe2TiSb", "space_group": "Fm-3m", "property": "orbital make-up of the electronic states", "method": {"name": "r²SCAN, with Löwdin's projections of the states", "program": "our DFT code", "known_error": "In our tests on 61 crystals, our DFT code and VASP agreed within 0.05 eV on a centre and 1 point on a share nine times in ten, but another choice of orbitals often changes a share by 10 to 60% of itself, and typically moves a centre by 0.1 eV, or by 0.3 for an early metal's d and 0.7 for a metal's p."}, "notes": ["Our DFT code projects the states on free atoms' orbitals, made orthogonal by Löwdin's method, and our own script averages over energy, so counts and shares are approximate.", "A shell's centre is the mean energy of the middle 80% of its filled states, over all its element's atoms, and its marks are the means around their 10% and 90% points. Its count includes its share of the bonds, so a formally empty shell has one too.", "Energies are from the Fermi level, and states are counted down to −12 eV, or −17 for Ti 3d, Sb 5s and Sb 5p. A shell may have gaps between its marks, so its centre is a mean and needn't be a level. Weight in a distant band can pull a mark far out, and the centre too.", "Densities of states are of both spins, and are converged to about 5%, except beside narrow peaks and in dips. Those at the Fermi level are averaged over about 0.1 eV, so beside a steep edge they take in its tail.", "The rest of the states lies in shells that aren't named, such as most elements' outer s, or in no orbital, as between the atoms. Most metals' empty p shells aren't projected on, so their neighbours' counts and shares take in part of that weight.", "These states are calculated without spin–orbit coupling, which would split Sb 5p.", "The remaining notes are on the crystal's structure and ground state.", "r²SCAN puts the magnetic metals Cr, Fe and Co too low in energy beside many of their compounds, so one that has been made can seem unstable, most of all where that element is among its competing phases.", "r²SCAN can give a metal moments that are too large, or that the real one lacks, and can choose the wrong order."], "caution": "The crystal's structure or ground state is in some doubt; see the notes after the results.", "structure": {"cell": {"a": 6.065}, "sites": [["Fe", "8c", 0.25, 0.25, 0.25], ["Ti", "4a", 0, 0, 0], ["Sb", "4b", 0.5, 0.5, 0.5]], "relaxed_in": "r²SCAN", "starting_structure": "a calculated one from the Open Quantum Materials Database"}, "values": {"filled_shells": {"Fe 3d": {"electrons_per_atom": 7.1, "centre_eV": -2.0, "lower_mark_eV": -4.0, "upper_mark_eV": -0.7}, "Ti 3d": {"electrons_per_atom": 3.0, "centre_eV": -2.25, "lower_mark_eV": -5.4, "upper_mark_eV": -0.9}, "Sb 5s": {"electrons_per_atom": 1.5, "centre_eV": -11.42, "lower_mark_eV": -12.2, "upper_mark_eV": -8.6}, "Sb 5p": {"electrons_per_atom": 3.7, "centre_eV": -5.16, "lower_mark_eV": -6.8, "upper_mark_eV": -2.8}}, "states_at_the_fermi_level_per_eV_per_atom": 0.29, "mean_states_per_eV_per_atom_in_ranges_from_the_fermi_level": {"−1.5 to 0 eV": 1.08, "−0.3 to 0 eV": 0.42, "0 to 0.3 eV": 0.32, "0 to 1.5 eV": 0.56}, "shares_at_the_fermi_level_percent": {"Fe 3d": 67, "Ti 3d": 14, "Sb 5p": 8, "Sb 5s": 1, "the rest": 11}, "states_at_the_fermi_level_per_eV_per_atom_of_its_element": {"Fe 3d": 0.38, "Ti 3d": 0.16, "Sb 5s": 0.008, "Sb 5p": 0.087}}, "ground_state": {"method": "r²SCAN", "program": "our DFT code", "energy_above_hull_meV_per_atom": 137, "magnetic_order": "antiferromagnetic"}, "notes_on_the_results": {"notes": ["Within 1.5 eV of the Fermi level the density of states, per eV and atom and averaged over about 0.1 eV, is highest (1.98) at −1.10 eV. It stays above half of that from −2.48 to −0.63 eV, which reaches beyond those 1.5 eV. Within 1.5 eV of the Fermi level it is lowest (0.29) at the Fermi level.", "The remaining notes are on the crystal's structure and ground state.", "In its magnetic order, a distortion strains the crystal by up to 2.4%, which is averaged out in the structure that is given."]}, "run_times": {"this_property": ["Our DFT code, r²SCAN single point with density of states (8 atoms, 384 k-points, 2,475-point k-mesh for the density of states, spin-polarised): 48 s on 16 vCPUs (Intel Xeon)."]}}